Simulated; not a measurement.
{"formula": "Mn2WSi", "space_group": "P4/mmm", "property": "electric field gradients and quadrupole couplings", "method": {"name": "r²SCAN", "program": "dft", "known_error": "In our tests on 74 crystals, 83 quadrupole couplings of various elements lay typically 10% from the measured ones, and within 25% four times in five, though small ones can be far off."}, "notes": ["The gradients are for atoms at rest. Vzz is the tensor's principal value of largest size. A coupling is the size of eQVzz/h, for the isotope's tabulated quadrupole moment Q (Stone, IAEA, INDC(NDS)-0833, 2021).", "Spin–orbit coupling is left out, which can move the gradients at and beside W. In our tests it moved some heavy elements' by next to nothing, and Bi's in Bi₂Se₃ by over half.", "We haven't compared a gradient at W with measurement, so the known error doesn't cover it."], "caution": "Some of these results are doubtful; see the notes after them.", "values": {"sites": {"Mn": {"Vzz_1e21_V_per_m2": -4.87, "asymmetry": 0.0, "Vzz_axis": "along c (towards a neighbouring Mn)", "isotope": "55Mn", "quadrupole_coupling_size_MHz": 38.9, "highest_NQR_line_MHz": 11.7}, "W": {"Vzz_1e21_V_per_m2": 17.4, "asymmetry": 0.0}, "Si": {"Vzz_1e21_V_per_m2": -1.85, "asymmetry": 0.0}}}, "structure": {"cell": {"a": 2.921, "c": 5.616}, "sites": [["Mn", "2g", 0, 0, 0.2593], ["W", "1c", 0.5, 0.5, 0], ["Si", "1d", 0.5, 0.5, 0.5]], "relaxed_in": "r²SCAN", "starting_structure": "a calculated one from the Open Quantum Materials Database"}, "ground_state": {"method": "r²SCAN", "program": "dft", "energy_above_hull_meV_per_atom": 219, "magnetic_order": "none"}, "notes_on_the_results": {"notes": ["By Löwdin's projections, Mn's d orbitals hold 6.10 electrons, and dxy + dx²−y² − (dxz + dyz)/2 − dz² is −0.14, with z along the axis of Vzz. These counts move charge from anions to cations, so they compare only between sites with like neighbours, and to about 0.03 electron. A positive imbalance makes Vzz more positive, but uneven p orbitals, which aren't counted, often outweigh it.", "At W and Si, a coarser mesh of k-points may change the gradient by up to a quarter, or by 0.04 × 10²¹ V/m² where it is small.", "The remaining notes are on the crystal's structure and ground state.", "Another structure of this formula, one built by analogy with a form of WTc₂Si, in space group Fm-3m, lies 92 meV per atom below the crystal."]}, "run_times": {"this_property": ["r²SCAN single point with electric field gradients (4 atoms, 20,412 k-points): 20 s on 16 vCPUs (Intel Xeon).", "r²SCAN single point with electric field gradients (4 atoms, 7,840 k-points): 38 s on 4 vCPUs (Intel Xeon).", "r²SCAN single point (4 atoms, 4,096 k-points): 20 s on 4 vCPUs (Intel Xeon).", "Together these used 9.2 vCPU-minutes."]}}